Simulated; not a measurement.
{"layers_of": "hfac", "formula": "C5HO2F6", "series": "Only the coverage changes.", "abbreviations": {"hfac": "hexafluoroacetylacetonate, C5HO2F6"}, "face": "Cu(111)", "about": "Part of a network of reactions for the thermal atomic layer deposition of Cu on itself. The slab was cut from the crystal at rev-vdW-DF2's lattice (a = 3.608 Å), and is 6.2 Å thick, with its lowest 50% of atoms held. In rev-vdW-DF2's tests of this slab with Cl, CO and an adatom, a finer k-mesh than the energies' moved an energy of adsorption by up to 0.02 eV (1.4%), a wider cell (where the site was the same) by 0.03 eV (2.2%), and more held layers by 0.04 eV (3.0%), where the percentages are of those energies' mean size.", "method": "Plane-wave PAW DFT in our DFT code. rev-vdW-DF2 made the structures and vibrations, from starts that learned potentials proposed, and r²SCAN+rVV10, optB88-vdW and RPBE are single points on those structures. optB88-vdW is close kin to rev-vdW-DF2, so their agreement shows little. RPBE has no dispersion, so it binds large fragments too weakly, to the slab and to each other. A star marks what is adsorbed. Energies are electronic, with no zero-point energy unless they say so. PET-MAD ran with D3 dispersion. The slab is Cu100, with its lowest 50 atoms held, in a cell of 1.41 nm² by 27.5 Å, with a dipole correction. Its k-mesh is 2×2 shifted for structures and 3×3 shifted for energies, which are extrapolated from a Gaussian smearing of 0.2 eV. Each energy had a search for lower electronic states. rev-vdW-DF2's also tested for a magnet, and the other methods have spin only where it found one. Each layer is the lowest that was found with every copy whole and touching the slab, and with no atom of the slab over about 1.8 Å from its site. It has to repeat with the cell, so an order that doesn't fit is missed. Copies may not come within bonding distance, of about 1.25 single bonds, except by metal, Si or B atoms, or as bare P. Nothing here tests a layer against breaking up, or against a compound of the film. The cell holds only a few copies, and some counts can't pack evenly in it. So where the binding jumps, and by how much, depends on the cell as well as on the ligand. ", "known_errors": ["Against 9 binding energies of H, O and small molecules on Ru, Rh and Ir, derived from measurements, the mean absolute error was 0.33 eV (29% of the mean size) in rev-vdW-DF2, 0.49 (43%) in r²SCAN+rVV10, 0.33 (29%) in optB88-vdW and 0.29 (25%) in RPBE. In rev-vdW-DF2, all of them were too strong. RPBE's error is mostly that of NH₃ and two alkanes, which it binds too weakly or not at all. In rev-vdW-DF2, 7 differences between them of over 0.2 eV (0.61 on average) were 25% off, and 100% had the right sign. So rev-vdW-DF2 missed our pass mark (0.2 eV and 25%, with differences under 50% off and 85% right in sign). Trends between faces are barely tested. No measured case had a halogen, a precursor or a large ligand, or was on Mo or a compound.", "Against the 7 densest layers seen in vacuum on Ru and Rh, the mean absolute error was 0.10 of a layer (17% of the mean size) in rev-vdW-DF2, 0.14 (23%) in r²SCAN+rVV10, 0.10 (17%) in optB88-vdW and 0.08 (14%) in RPBE. Ours end where one more molecule binds by under 30 kT, partly at assumed temperatures, and Cl's and Br's were 56% and 31% too dense in rev-vdW-DF2, though slow sticking may limit the measured ones. Against 2 measured falls of binding with coverage on Ru, the mean absolute error was 0.18 eV (41% of the mean size) in rev-vdW-DF2, 0.15 (34%) in r²SCAN+rVV10, 0.18 (40%) in optB88-vdW and 0.07 (16%) in RPBE. So rev-vdW-DF2 met our pass mark (20% in the layers, and 0.2 eV and 50% in the falls). No measured case was of a large ligand, or on Mo or a compound.", "For 42 random fragments and faces, a search twice as long from another seed differed by 0.010 eV a copy on average over 216 counts (4% of their mean change with coverage), and 0.24 at worst, where no atom of the slab had moved by over 0.8 Å. Where one had, it was 0.037 eV a copy on average over 69 counts (11% of their mean change with coverage), and 0.23 at worst.", "In 54 random cases with no spin in the narrower cells, VASP's r²SCAN+rVV10 gave the changes in a copy's mean energy with coverage within 0.011 eV of this program's on average (2.4% of their mean size), and 0.05 eV at worst."], "search": "At each count the learned potential PET-MAD began 80 to 96 relaxations, of ordered and random arrangements and of changes to the lowest. Another learned potential also ranked the lowest, with short anneals. DFT relaxed up to 5 of each count, and a lower one may exist.", "reaction": "2 H2O(g) + 5 CH4(g) + 6 HF(g) → hfac* + 14.5 H2(g)", "how_to_read": "A further copy's energy is the mean for those added since the row before. Structures have z from the clean slab's highest atom, and leave out H. Distances between copies leave out H.", "clean_face_in_rev-vdW-DF2": {"sides_Å": [[12.76, 0.0], [-6.38, 11.05]], "repeats_of_its_smallest_cell": 25, "work_function_eV": 5.04, "highest_atoms_Å": "Cu 0.00 1.47 -2.06; Cu -1.28 3.68 -2.06; Cu -2.55 5.89 -2.06; Cu -3.83 8.10 -2.06; Cu -5.10 10.31 -2.06; Cu 2.55 1.47 -2.06; Cu 1.27 3.68 -2.06; Cu 0.00 5.89 -2.06; Cu -1.28 8.10 -2.06; Cu -2.55 10.31 -2.06; Cu 5.10 1.47 -2.06; Cu 3.83 3.68 -2.06; Cu 2.55 5.89 -2.06; Cu 1.27 8.10 -2.06; Cu 0.00 10.31 -2.06; Cu 7.65 1.47 -2.06; Cu 6.38 3.68 -2.06; Cu 5.10 5.89 -2.06; Cu 3.83 8.10 -2.06; Cu 2.55 10.31 -2.06; Cu 10.20 1.47 -2.06; Cu 8.93 3.68 -2.06; Cu 7.65 5.89 -2.06; Cu 6.38 8.10 -2.06; Cu 5.10 10.31 -2.06; Cu 1.27 0.74 0.00; Cu 0.00 2.95 0.00; Cu -1.28 5.16 0.00; Cu -2.55 7.37 0.00; Cu -3.83 9.57 0.00; Cu 3.82 0.74 0.00; Cu 2.55 2.95 0.00; Cu 1.27 5.16 0.00; Cu 0.00 7.37 0.00; Cu -1.28 9.57 0.00; Cu 6.37 0.74 0.00; Cu 5.10 2.95 0.00; Cu 3.82 5.16 0.00; Cu 2.55 7.37 0.00; Cu 1.27 9.57 0.00; Cu 8.93 0.74 0.00; Cu 7.65 2.95 0.00; Cu 6.37 5.16 0.00; Cu 5.10 7.37 0.00; Cu 3.82 9.57 0.00; Cu 11.48 0.74 0.00; Cu 10.20 2.95 0.00; Cu 8.93 5.16 0.00; Cu 7.65 7.37 0.00; Cu 6.37 9.57 0.00"}, "layers": [{"copies": 1, "per_nm²": 0.7, "each_further_copy_eV": {"rev-vdW-DF2": 9.38, "r²SCAN+rVV10": 9.69, "optB88-vdW": 8.95, "RPBE": 12.2, "range": "3.25 eV, 32% of their mean size (0.74 eV without RPBE)", "signs": "agree"}, "in_rev-vdW-DF2": {"copies_by_their_bonds": {"O to 1 Cu (×2)": 1}, "bonds_to_the_slab_Å": {"O–Cu": "2.17"}, "mean_bader_charge_e": -0.9, "work_function_eV": 4.94, "largest_move_of_a_slab_atom_Å": 0.08, "structure_Å": "O -1.23 6.75 1.65; C -1.24 6.56 2.91; C -1.85 5.49 3.58; C -2.47 4.43 2.91; O -2.62 4.32 1.64; C -3.02 3.24 3.71; F -4.32 3.02 3.41; F -2.33 2.11 3.39; F -2.92 3.41 5.05; C -0.47 7.61 3.72; F -0.58 7.44 5.05; F 0.84 7.58 3.40; F -0.93 8.85 3.42"}}, {"copies": 2, "per_nm²": 1.4, "each_further_copy_eV": {"rev-vdW-DF2": 9.15, "r²SCAN+rVV10": 9.49, "optB88-vdW": 8.61, "RPBE": 12.18, "range": "3.57 eV, 36% of their mean size (0.88 eV without RPBE)", "signs": "agree"}, "mean_of_all_copies_eV": {"rev-vdW-DF2": 9.27, "r²SCAN+rVV10": 9.59, "optB88-vdW": 8.78, "RPBE": 12.19}, "in_rev-vdW-DF2": {"copies_by_their_bonds": {"O to 1 Cu; O to 2 Cu": 2}, "bonds_to_the_slab_Å": {"O–Cu": "2.07 to 2.23"}, "to_the_nearest_other_copy_Å": "2.95", "mean_bader_charge_e": -0.82, "work_function_eV": 5.0, "largest_move_of_a_slab_atom_Å": 0.11, "structure_Å": "O -1.70 8.46 1.80; C -1.44 8.07 2.98; C -1.90 6.90 3.60; C -2.69 5.94 2.95; O -3.13 6.01 1.76; C -3.00 4.62 3.69; F -2.98 4.77 5.03; F -4.21 4.13 3.34; F -2.07 3.69 3.37; C -0.46 8.97 3.76; F -0.47 8.73 5.09; F 0.80 8.76 3.31; F -0.75 10.27 3.57; O -3.27 10.96 1.76; C -3.71 11.04 2.95; C -4.50 10.09 3.60; C -4.96 8.91 2.98; O -4.69 8.51 1.81; C -5.94 8.01 3.77; F -7.20 8.21 3.31; F -5.93 8.26 5.09; F -5.64 6.71 3.59; C -3.39 12.36 3.69; F -3.41 12.21 5.03; F -4.32 13.29 3.36; F -2.19 12.84 3.33"}}, {"copies": 3, "per_nm²": 2.1, "each_further_copy_eV": {"rev-vdW-DF2": 9.04, "r²SCAN+rVV10": 9.36, "optB88-vdW": 8.42, "RPBE": 12.21, "range": "3.79 eV, 39% of their mean size (0.94 eV without RPBE)", "signs": "agree"}, "mean_of_all_copies_eV": {"rev-vdW-DF2": 9.19, "r²SCAN+rVV10": 9.51, "optB88-vdW": 8.66, "RPBE": 12.2}, "in_rev-vdW-DF2": {"copies_by_their_bonds": {"O to 1 Cu; O to 2 Cu": 1, "O to 1 Cu (×2)": 1, "O to 2 Cu (×2)": 1}, "bonds_to_the_slab_Å": {"O–Cu": "2.01 to 2.21"}, "to_the_nearest_other_copy_Å": "2.95 to 2.98", "mean_bader_charge_e": -0.81, "work_function_eV": 5.23, "largest_move_of_a_slab_atom_Å": 0.12, "structure_Å": "O 2.80 8.70 1.63; C 3.10 8.74 2.89; C 3.46 9.87 3.61; C 3.37 11.19 3.12; O 2.79 11.60 2.08; C 3.96 12.30 4.03; F 3.01 12.77 4.87; F 4.99 11.85 4.79; F 4.41 13.34 3.29; C 3.07 7.37 3.58; F 3.99 6.54 3.03; F 3.32 7.45 4.90; F 1.85 6.80 3.41; O 2.56 -1.78 2.07; C 1.89 -1.28 3.02; C 1.82 0.06 3.43; C 2.66 1.08 2.96; O 3.56 1.03 2.08; C 2.57 2.43 3.71; F 2.78 3.47 2.87; F 3.54 2.49 4.67; F 1.38 2.63 4.32; C 1.07 -2.33 3.81; F 0.07 -2.82 3.01; F 0.48 -1.83 4.92; F 1.84 -3.36 4.18; O 6.56 2.16 1.62; C 6.54 2.03 2.89; C 6.29 0.86 3.60; C 6.03 -0.38 2.99; O 6.06 -0.65 1.75; C 5.69 -1.56 3.94; F 6.71 -1.78 4.80; F 4.59 -1.27 4.68; F 5.46 -2.69 3.26; C 6.78 3.35 3.65; F 5.83 4.25 3.30; F 6.74 3.20 4.99; F 7.98 3.87 3.31"}}, {"copies": 4, "per_nm²": 2.8, "each_further_copy_eV": {"rev-vdW-DF2": 9.52, "r²SCAN+rVV10": 9.68, "optB88-vdW": 8.83, "RPBE": 13.07, "range": "4.24 eV, 41% of their mean size (0.85 eV without RPBE)", "signs": "agree"}, "mean_of_all_copies_eV": {"rev-vdW-DF2": 9.27, "r²SCAN+rVV10": 9.56, "optB88-vdW": 8.7, "RPBE": 12.42}, "in_rev-vdW-DF2": {"copies_by_their_bonds": {"O to 1 Cu; O to 2 Cu": 3, "O to 1 Cu (×2)": 1}, "bonds_to_the_slab_Å": {"O–Cu": "2.04 to 2.21"}, "to_the_nearest_other_copy_Å": "2.71 to 2.79", "mean_bader_charge_e": -0.8, "work_function_eV": 5.16, "largest_move_of_a_slab_atom_Å": 0.16, "structure_Å": "O -3.73 4.87 2.17; C -3.16 4.77 3.27; C -1.85 5.17 3.66; C -0.96 5.89 2.89; O -1.12 6.30 1.67; C 0.39 6.29 3.49; F 1.39 5.56 2.91; F 0.48 6.10 4.82; F 0.66 7.59 3.23; C -4.02 4.18 4.43; F -3.30 3.36 5.23; F -5.07 3.49 3.95; F -4.50 5.18 5.21; O 7.99 -0.05 1.56; C 8.14 -0.07 2.84; C 7.19 -0.45 3.76; C 5.87 -0.86 3.44; O 5.34 -1.08 2.33; C 4.96 -1.08 4.69; F 3.71 -0.65 4.43; F 5.40 -0.42 5.78; F 4.90 -2.39 5.01; C 9.51 0.41 3.34; F 10.50 -0.35 2.81; F 9.62 0.38 4.67; F 9.74 1.69 2.92; O 4.98 4.32 1.59; C 4.73 4.28 2.85; C 4.53 5.36 3.69; C 4.51 6.72 3.31; O 4.70 7.25 2.19; C 4.19 7.73 4.45; F 3.06 8.42 4.16; F 4.01 7.15 5.66; F 5.20 8.63 4.58; C 4.57 2.87 3.42; F 5.56 2.05 2.98; F 4.55 2.82 4.76; F 3.40 2.33 2.97; O 0.73 1.14 1.97; C 0.77 0.74 3.16; C 1.00 -0.55 3.66; C 1.25 -1.68 2.90; O 1.17 -1.81 1.62; C 1.74 -2.96 3.59; F 2.99 -3.24 3.16; F 1.77 -2.88 4.94; F 0.96 -4.01 3.26; C 0.55 1.83 4.25; F -0.65 1.66 4.86; F 1.50 1.78 5.20; F 0.56 3.06 3.71"}}, {"copies": 5, "per_nm²": 3.5, "each_further_copy_eV": {"rev-vdW-DF2": 11.26, "r²SCAN+rVV10": 11.4, "optB88-vdW": 10.54, "RPBE": 15.54, "range": "5.00 eV, 41% of their mean size (0.86 eV without RPBE)", "signs": "agree"}, "mean_of_all_copies_eV": {"rev-vdW-DF2": 9.67, "r²SCAN+rVV10": 9.93, "optB88-vdW": 9.07, "RPBE": 13.04}, "in_rev-vdW-DF2": {"copies_by_their_bonds": {"O to 1 Cu": 2, "O to 1 Cu; O to 2 Cu": 1, "O to 3 Cu": 1, "O to 1 Cu; O to 3 Cu": 1}, "bonds_to_the_slab_Å": {"O–Cu": "2.00 to 2.23"}, "to_the_nearest_other_copy_Å": "2.49 to 2.60", "mean_bader_charge_e": -0.75, "work_function_eV": 5.89, "largest_move_of_a_slab_atom_Å": 0.22, "structure_Å": "O 6.68 0.52 2.06; C 6.07 0.61 3.18; C 6.53 0.27 4.44; C 7.88 -0.09 4.73; O 8.75 -0.39 3.91; C 8.25 -0.02 6.24; F 7.94 1.21 6.75; F 7.54 -0.93 6.96; F 9.55 -0.23 6.46; C 4.70 1.30 3.14; F 3.85 0.65 2.27; F 4.07 1.37 4.31; F 4.82 2.56 2.65; O 7.09 3.74 2.18; C 7.49 3.46 3.33; C 8.65 2.74 3.69; C 9.47 2.14 2.77; O 9.25 2.10 1.48; C 10.81 1.58 3.20; F 11.80 2.39 2.72; F 10.94 1.51 4.53; F 11.04 0.35 2.67; C 6.66 3.98 4.55; F 5.63 4.73 4.16; F 6.15 2.95 5.27; F 7.44 4.68 5.39; O 13.96 0.58 2.59; C 13.92 -0.08 3.63; C 13.83 -1.50 3.79; C 13.79 -2.43 2.81; O 13.98 -2.29 1.52; C 13.43 -3.85 3.23; F 14.41 -4.73 2.90; F 13.20 -3.95 4.54; F 12.30 -4.24 2.55; C 13.91 0.62 5.03; F 15.01 0.26 5.74; F 13.88 1.96 4.93; F 12.84 0.22 5.76; O -2.16 4.94 3.48; C -1.33 4.97 4.38; C 0.09 4.83 4.27; C 0.80 4.80 3.10; O 0.39 5.09 1.90; C 2.24 4.30 3.17; F 2.72 4.14 4.41; F 2.29 3.08 2.54; F 3.12 5.11 2.50; C -1.86 5.07 5.85; F -2.95 5.85 5.92; F -2.21 3.84 6.30; F -0.94 5.57 6.71; O -0.04 8.70 1.53; C -0.07 8.35 2.79; C 0.99 8.04 3.60; C 2.35 8.04 3.20; O 2.83 8.01 2.04; C 3.39 7.96 4.36; F 4.45 8.76 4.11; F 2.86 8.29 5.55; F 3.85 6.69 4.48; C -1.49 8.28 3.37; F -2.26 7.44 2.62; F -1.52 7.87 4.64; F -2.11 9.48 3.32"}}, {"copies": 6, "per_nm²": 4.3, "each_further_copy_eV": {"rev-vdW-DF2": 12.91, "r²SCAN+rVV10": 13.28, "optB88-vdW": 12.22, "RPBE": 16.67, "range": "4.45 eV, 32% of their mean size (1.06 eV without RPBE)", "signs": "agree"}, "mean_of_all_copies_eV": {"rev-vdW-DF2": 10.21, "r²SCAN+rVV10": 10.48, "optB88-vdW": 9.59, "RPBE": 13.64}, "in_rev-vdW-DF2": {"copies_by_their_bonds": {"O to 1 Cu": 3, "O to 1 Cu; O to 3 Cu": 1, "F to 1 Cu; O to 1 Cu": 1, "O to 3 Cu": 1}, "bonds_to_the_slab_Å": {"F–Cu": "2.21", "O–Cu": "1.98 to 2.17"}, "to_the_nearest_other_copy_Å": "2.35 to 2.57", "mean_bader_charge_e": -0.7, "work_function_eV": 6.86, "largest_move_of_a_slab_atom_Å": 0.38, "structure_Å": "O -1.80 5.07 2.03; C -1.18 5.19 3.15; C -1.51 4.85 4.45; C -2.72 4.31 4.99; O -3.76 4.04 4.41; C -2.66 4.08 6.54; F -3.88 3.87 7.05; F -2.11 5.13 7.18; F -1.89 2.99 6.82; C 0.18 5.85 3.03; F 1.06 5.01 2.40; F 0.69 6.22 4.18; F 0.09 6.98 2.25; O -3.62 11.05 1.35; C -3.38 10.96 2.64; C -4.27 10.52 3.58; C -5.57 10.07 3.26; O -6.12 10.05 2.13; C -6.39 9.53 4.47; F -7.16 10.51 4.99; F -5.58 9.09 5.46; F -7.18 8.52 4.09; C -1.95 11.31 3.01; F -1.11 10.33 2.57; F -1.78 11.46 4.32; F -1.55 12.44 2.37; O 2.77 7.09 2.38; C 2.81 7.85 3.43; C 2.92 7.60 4.78; C 2.96 6.38 5.54; O 2.74 5.23 5.18; C 3.38 6.61 7.03; F 3.43 5.47 7.71; F 4.61 7.19 7.08; F 2.51 7.45 7.65; C 2.77 9.32 3.07; F 1.61 9.66 2.45; F 2.99 10.19 4.04; F 3.79 9.53 2.13; O 6.38 3.66 1.52; C 6.13 3.85 2.81; C 6.50 3.13 3.89; C 7.31 1.93 3.88; O 7.85 1.42 2.90; C 7.42 1.21 5.28; F 8.67 1.27 5.77; F 6.59 1.75 6.20; F 7.10 -0.09 5.14; C 5.18 5.00 3.06; F 5.54 6.12 2.33; F 3.94 4.68 2.64; F 5.16 5.39 4.33; O 0.47 2.28 1.87; C -0.08 2.19 3.04; C 0.53 2.30 4.27; C 1.94 2.46 4.47; O 2.80 2.52 3.60; C 2.37 2.37 5.97; F 2.20 1.07 6.37; F 1.61 3.13 6.77; F 3.66 2.68 6.15; C -1.57 1.83 3.05; F -2.37 2.71 2.40; F -2.07 1.65 4.26; F -1.73 0.66 2.36; O -0.49 8.58 4.42; C -1.51 8.37 5.04; C -2.74 7.79 4.55; C -3.10 7.54 3.24; O -2.53 7.90 2.14; C -4.43 6.82 3.06; F -4.34 5.66 2.36; F -5.10 6.56 4.19; F -5.24 7.63 2.29; C -1.53 8.76 6.56; F -2.08 10.00 6.69; F -0.30 8.79 7.07; F -2.28 7.91 7.31"}}], "denser_layers": "With 7 copies PET-MAD's relaxations left no such layer: two copies came within bonding distance (24 starts); a copy rose out of contact with the slab (8 starts). DFT didn't try that count. Beyond 5 in the cell further copies bind over 3.5 eV more weakly than a lone one in rev-vdW-DF2, so those rows are forced packings. A real layer may saturate well before that.", "unevenness": "In rev-vdW-DF2 these counts lie above patches of a thinner and a denser layer: 2 (0.15 eV a cell). Either the copies gather into islands, or the cell or the search missed a lower arrangement.", "whether_the_methods_agree_on_further_copies": {"margin_eV": 0.05, "on_each_member's_sign": {"agree": 6, "disagree": 0}, "on_each_pair's_order": {"agree": 11, "disagree": 1, "too_close_to_tell": 3}}, "run_times": ["a search for a fragment's layers with the learned potential PET-MAD (212 atoms): 6,130 s on 16 vCPUs (AMD EPYC).", "anneals by molecular dynamics, and relaxations with a learned potential, and not DFT, 6 runs (114 to 184 atoms): 64 to 166 s each on one shared H100.", "relaxations with a learned potential, and not DFT, 6 runs (114 to 184 atoms): 3 to 7 s each on one shared H100.", "rev-vdW-DF2 relaxation of a slab in our DFT code, 27 runs (100 to 184 atoms): 52 to 2,078 s each on 16 vCPUs (AMD EPYC, Intel Xeon).", "a run of our DFT code that needed more memory, 6 runs (114 to 184 atoms): 718 to 2,792 s each on 16 vCPUs (AMD EPYC, Intel Xeon).", "rev-vdW-DF2 single point on a slab in our DFT code, with a search for lower electronic states, 6 runs (114 to 184 atoms): 418 to 1,373 s each on 32 vCPUs (AMD EPYC, Intel Xeon).", "r²SCAN+rVV10 single point on a slab in our DFT code, with a search for lower electronic states, 7 runs (100 to 184 atoms): 196 to 743 s each on 16 vCPUs (AMD EPYC, Intel Xeon).", "optB88-vdW single point on a slab in our DFT code, with a search for lower electronic states, 7 runs (100 to 184 atoms): 139 to 296 s each on 16 vCPUs (AMD EPYC, Intel Xeon).", "RPBE single point on a slab in our DFT code, with a search for lower electronic states, 7 runs (100 to 184 atoms): 89 to 325 s each on 16 vCPUs (AMD EPYC, Intel Xeon).", "rev-vdW-DF2 single point on a slab in our DFT code, with a search for lower electronic states, 2 runs (100 atoms): 37 to 1,438 s each on 16 vCPUs (AMD EPYC, Intel Xeon)."]}